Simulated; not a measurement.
{"formula": "MgGeS3", "space_group": "P2_1/c", "property": "orbital make-up of the electronic states", "method": {"name": "r²SCAN+rVV10, with Löwdin's projections of the states", "program": "our DFT code", "known_error": "In our tests on 61 crystals, our DFT code and VASP agreed within 0.05 eV on a centre and 1 point on a share nine times in ten, but another choice of orbitals often changes a share by 10 to 60% of itself, and typically moves a centre by 0.1 eV, or by 0.3 for an early metal's d and 0.7 for a metal's p."}, "notes": ["Our DFT code projects the states on free atoms' orbitals, made orthogonal by Löwdin's method, and our own script averages over energy, so counts and shares are approximate.", "A shell's centre is the mean energy of the middle 80% of its filled states, over all its element's atoms, and its marks are the means around their 10% and 90% points. Its count includes its share of the bonds, so a formally empty shell has one too.", "Energies are from the valence-band top, and states are counted down to −17 eV. A shell may have gaps between its marks, so its centre is a mean and needn't be a level. Weight in a distant band can pull a mark far out, and the centre too.", "The shares of the highest filled and the lowest empty state are means over any states that are degenerate with them. Those within 0.3 eV can differ, since a flatter band nearby can outweigh that state.", "The rest of the states lies in shells that aren't named, such as most elements' outer s, or in no orbital, as between the atoms. Most metals' empty p shells aren't projected on, so their neighbours' counts and shares take in part of that weight.", "The remaining notes are on the crystal's structure and ground state.", "The gap in r²SCAN+rVV10 is typically 20 to 30% too narrow, by our tests."], "values": {"filled_shells": {"Ge 4s": {"electrons_per_atom": 1.2, "centre_eV": -9.85, "lower_mark_eV": -14.2, "upper_mark_eV": -6.0}, "Ge 4p": {"electrons_per_atom": 2.2, "centre_eV": null, "lower_mark_eV": null, "upper_mark_eV": -2.3}, "S 3p": {"electrons_per_atom": 4.8, "centre_eV": -2.05, "lower_mark_eV": -5.0, "upper_mark_eV": -0.5}}, "shares_within_0.3_eV_of_the_valence_band_top_percent": {"S 3p": 97, "Ge 4p": 1, "the rest": 2}, "shares_within_0.3_eV_of_the_conduction_band_bottom_percent": {"S 3p": 43, "Ge 4s": 30, "Ge 4p": 9, "the rest": 18}, "shares_of_the_highest_filled_state_percent": {"S 3p": 98, "the rest": 1}, "shares_of_the_lowest_empty_state_percent": {"S 3p": 35, "Ge 4s": 30, "Ge 4p": 5, "the rest": 29}}, "structure": {"cell": {"a": 8.543, "b": 8.462, "c": 6.748, "beta": 94.49}, "sites": [["Mg", "4e", 0.0215, 0.0746, 0.2241], ["Ge", "4e", 0.304, 0.6955, 0.4908], ["S", "4e", 0.082, 0.664, 0.9496], ["S", "4e", 0.2145, 0.0494, 0.9683], ["S", "4e", 0.4642, 0.751, 0.7555]], "relaxed_in": "r²SCAN+rVV10", "starting_structure": "a calculated one from the Open Quantum Materials Database"}, "ground_state": {"method": "r²SCAN+rVV10", "program": "our DFT code", "energy_above_hull_meV_per_atom": 83, "magnetic_order": "none"}, "notes_on_the_results": {"notes": ["Part of Ge 4p lies far down, among the s bands, which pull its lower mark down to −12.5 eV, and can pull its centre too, which comes out at −6.11 eV, so neither is given as a value."]}, "run_times": {"this_property": ["Our DFT code, r²SCAN+rVV10 single point with density of states (20 atoms, 36 k-points, 441-point k-mesh for the density of states): 48 s on 16 vCPUs (AMD EPYC)."]}}